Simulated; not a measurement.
{"formula": "ZrTi3In2N2", "space_group": "P3m1", "property": "plasma frequency and Fermi velocity", "method": {"name": "r²SCAN", "program": "The DFT code and BoltzTraP2 26.3.1", "known_error": "In our tests on 28 metals, its plasma frequencies missed the measured ones by 13% in the median and were mostly too high, most of all in the magnets Fe and FeSn, at 1.7 and 2.6 times the measured."}, "notes": ["BoltzTraP2 interpolated the bands from 550 irreducible k-points. The sums over the Fermi surface are at 300 K, without spin–orbit coupling. The plasma frequency is Drude's, unscreened. All electrons are taken to have one mean free path λ, which isn't calculated. Correlations that make electrons heavier are left out."], "values": {"plasma_frequency_eV": 2.97, "rms_fermi_velocity_1e5_m_per_s": 3.37, "resistivity_times_mean_free_path_1e-16_ohm_m2": 21.4, "lowest_plasma_frequency_eV": 2.21, "highest_plasma_frequency_eV": 3.29, "resistivity_times_mean_free_path_along_best_axis_1e-16_ohm_m2": 17.5, "resistivity_times_mean_free_path_along_worst_axis_1e-16_ohm_m2": 38.5}, "structure": {"cell": {"a": 3.129, "c": 14.26}, "sites": [["Zr", "1a", 0, 0, 0], ["Ti", "1a", 0, 0, 0.3456], ["Ti", "1b", "1/3", "2/3", 0.4963], ["Ti", "1b", "1/3", "2/3", 0.8295], ["In", "1a", 0, 0, 0.663], ["In", "1b", "1/3", "2/3", 0.1788], ["N", "1c", "2/3", "1/3", 0.4208], ["N", "1c", "2/3", "1/3", 0.9025]], "relaxed_in": "r²SCAN", "starting_structure": "a calculated one, made by putting other elements into a structure from the Materials Project or the Crystallography Open Database and relaxing it with the learned potential PET-OMat"}, "ground_state": {"method": "r²SCAN", "program": "dft", "energy_above_hull_meV_per_atom": 20, "magnetic_order": "none"}, "notes_on_the_results": {"notes": ["The plasma frequency is 3.29 eV in the ab plane and 2.21 along c, with a root mean square of 2.97. On their own k-mesh, these sums have 0.45 states per eV and atom at the Fermi level.", "The resistivity times λ is 17.5 × 10⁻¹⁶ Ω m² in the ab plane and 38.5 along c, with a harmonic mean of 21.4."]}, "run_times": {"this_property": ["r²SCAN single point with band energies, 2 runs (8 atoms, 441 k-points): 22 s (bands at 100 k-points) and 29 s (bands at 181 k-points) on 4 vCPUs (AMD EPYC).", "r²SCAN single point with band energies, 3 runs (8 atoms, 441 k-points): from 14 s (bands at 320 k-points) to 19 s (bands at 550 k-points) on 16 vCPUs (AMD EPYC), summing to 48 s.", "BoltzTraP2, band interpolation and Boltzmann transport, 3 runs (8 atoms, 7 bands): from 3 s (181 irreducible k-points) to 5 s (550 irreducible k-points) on 4 vCPUs (AMD EPYC), summing to 12 s.", "Together these used 17 vCPU-minutes."]}}